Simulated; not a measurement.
{"formula": "ZnInGaTe2S2", "space_group": "C2", "property": "Bader charges", "method": {"name": "r²SCAN+rVV10, with Bader's analysis of the density", "program": "our DFT code", "known_error": "In our tests on over 100 crystals, our DFT code's and VASP's mean charges of an element differed by 0.01 e in the median, and by about 0.3 e at most, in perchlorates, where our DFT code's match a calculation with all the electrons."}, "notes": ["A Bader charge is not an oxidation state: in a salt it's usually smaller, and in an alloy it also counts how the atoms share the space.", "Our own script averages the atoms' charges, and gives any maximum of the density on a bond between two like atoms of a non-metal or metalloid to those atoms.", "The values leave out spin–orbit coupling.", "The remaining notes are on the crystal's structure and ground state.", "The gap in r²SCAN+rVV10 is typically 20 to 30% too narrow, by our tests."], "values": {"mean_charges_e": {"Zn": 0.78, "In": 1.07, "Ga": 1.0, "Te": -0.5, "S": -0.92}, "mean_basin_volumes_Å3": {"Zn": 15.3, "In": 21.6, "Ga": 15.0, "Te": 39.3, "S": 29.8}}, "structure": {"cell": {"a": 8.082, "b": 10.972, "c": 5.886, "beta": 133.28}, "sites": [["Zn", "2a", 0, 0, 0], ["In", "2a", 0, 0.5076, 0], ["Ga", "2b", 0, 0.7772, 0.5], ["Te", "4c", 0.2146, 0.1536, 0.4738], ["S", "4c", 0.2259, 0.8799, 0.9693]], "relaxed_in": "r²SCAN+rVV10", "starting_structure": "a calculated one from the Open Quantum Materials Database"}, "ground_state": {"method": "r²SCAN+rVV10", "program": "our DFT code", "energy_above_hull_meV_per_atom": 62, "magnetic_order": "none"}, "run_times": {"this_property": ["Our DFT code, r²SCAN+rVV10 single point with Bader charges (7 atoms, 200 k-points): 27 s on 4 vCPUs (AMD EPYC)."]}}